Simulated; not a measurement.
{"formula": "CaZnAs2", "space_group": "P4/nmm", "property": "electric field gradients and quadrupole couplings", "method": {"name": "r²SCAN", "program": "dft", "known_error": "In our tests on 74 crystals, 83 quadrupole couplings of various elements lay typically 10% from the measured ones, and within 25% four times in five, though small ones can be far off."}, "notes": ["The gradients are for atoms at rest. Vzz is the tensor's principal value of largest size. A coupling is the size of eQVzz/h, for the isotope's tabulated quadrupole moment Q (Stone, IAEA, INDC(NDS)-0833, 2021). A site's number counts its element's sites in the structure's order."], "caution": "Some of these results are doubtful; see the notes after them.", "structure": {"origin_choice": 2, "cell": {"a": 3.963, "c": 10.642}, "sites": [["Ca", "2c", 0.25, 0.25, 0.281], ["Zn", "2a", 0.75, 0.25, 0], ["As", "2b", 0.75, 0.25, 0.5], ["As", "2c", 0.25, 0.25, 0.8492]], "relaxed_in": "r²SCAN", "starting_structure": "a calculated one from the Alexandria database"}, "values": {"sites": {"Ca": {"Vzz_1e21_V_per_m2": 0.03}, "Zn": {"Vzz_1e21_V_per_m2": -1.02, "asymmetry": 0.0, "isotope": "67Zn", "quadrupole_coupling_size_MHz": 3.0, "highest_NQR_line_MHz": 0.901}, "As1": {"Vzz_1e21_V_per_m2": -34.5, "asymmetry": 0.0, "Vzz_axis": "along c", "isotope": "75As", "quadrupole_coupling_size_MHz": 259, "highest_NQR_line_MHz": 130}, "As2": {"Vzz_1e21_V_per_m2": 3.71, "asymmetry": 0.0, "Vzz_axis": "along c", "isotope": "75As", "quadrupole_coupling_size_MHz": 27.9, "highest_NQR_line_MHz": 14.0}}}, "ground_state": {"method": "r²SCAN", "program": "dft", "energy_above_hull_meV_per_atom": 61, "magnetic_order": "none"}, "notes_on_the_results": {"notes": ["By Löwdin's projections, As1's p orbital along the axis of Vzz holds 1.55 electrons, and the two across it 1.00 each on average; As2's p orbital along the axis of Vzz holds 1.48 electrons, and the two across it 1.50 each on average. These counts move charge from anions to cations, so they compare only between sites with like neighbours, and to about 0.03 electron. In our tests such counts followed large changes of a gradient, but not always those of about 10%.", "At Ca and Zn, a coarser mesh of k-points may change the gradient by up to a quarter, or by 0.04 × 10²¹ V/m² where it is small.", "At Ca the asymmetry comes out as 0.00, and 43Ca's coupling and highest NQR line as 0.026 and 0.006 MHz. Only Vzz is given as a value, and it shows only that the gradient is near zero, since in a metal so small a one may be mostly the k-mesh's noise."]}, "run_times": {"this_property": ["r²SCAN single point with electric field gradients (8 atoms, 2,420 k-points): 15 s on 16 vCPUs (AMD EPYC).", "r²SCAN single point with electric field gradients (8 atoms, 1,152 k-points): 24 s on 4 vCPUs (AMD EPYC).", "r²SCAN single point (8 atoms, 588 k-points): 23 s on 4 vCPUs (AMD EPYC).", "Together these used 7.1 vCPU-minutes."]}}